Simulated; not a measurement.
{"formula": "In2AsP", "space_group": "R3m", "property": "spin–orbit splittings at the band edges", "method": {"name": "r²SCAN with spin–orbit coupling", "program": "dft", "known_error": "In our tests on 11 semiconductors with no atom heavier than tellurium, r²SCAN's split-off energies were typically 5% under the measured ones (in Carrier and Wei, arXiv:cond-mat/0403409), while its gaps are usually too narrow, and its spin splittings have had only one test against measurement (Sakano et al., arXiv:1205.3005)."}, "notes": ["The bands, and so the gap, were made self-consistent with spin–orbit coupling, with no atom moved."], "caution": "The crystal's structure or ground state is in some doubt; see the notes after the results.", "structure": {"cell": {"a": 4.23, "c": 20.728}, "sites": [["In", "3a", 0, 0, 0], ["In", "3a", 0, 0, 0.4955], ["As", "3a", 0, 0, 0.6224], ["P", "3a", 0, 0, 0.1231]], "relaxed_in": "r²SCAN+rVV10", "starting_structure": "a calculated one from the Alexandria database"}, "values": {"r²SCAN_gap_without_the_coupling_eV": 0.54, "r²SCAN_gap_with_the_coupling_eV": 0.46, "valence_top_at": "Γ", "conduction_bottom_at": "Γ", "valence_split_off_energy_eV": 0.24, "valence_spin_splitting_meV": 0, "valence_spin_splitting_coefficient_α_eV_Å": "under 0.05", "conduction_spin_splitting_meV": 0, "conduction_spin_splitting_coefficient_α_eV_Å": "under 0.05"}, "ground_state": {"method": "r²SCAN+rVV10", "program": "dft", "energy_above_hull_meV_per_atom": 6, "magnetic_order": "none"}, "notes_on_the_results": {"notes": ["Without the coupling, the valence edge at Γ has three levels within 83 meV. With it, the second pair of levels there lies 69 meV lower than the first, and the third 286 meV lower. That fits one threefold level which the crystal field has split, with a split-off energy of 242 meV, though the levels' orbitals weren't examined.", "Without the coupling, the conduction edge isn't a threefold level that lies clear of the other bands, so it gets no split-off energy.", "Spins at the valence edge: the band's two branches lie within 1 meV of each other. Near Γ they have no splitting that is linear in k, or one with a coefficient under 0.05 eV Å.", "Spins at the conduction edge: the band's two branches lie within 1 meV of each other. Near Γ they have no splitting that is linear in k, or one with a coefficient under 0.05 eV Å.", "The remaining notes are on the crystal's structure and ground state.", "At its size, the gap in r²SCAN+rVV10 is typically 20 to 40% too narrow, by our tests, and can be under half the real one."]}, "run_times": {"this_property": ["r²SCAN single point, 2 runs (4 atoms): 6 s (108 k-points) and 7 s (392 k-points) on 4 vCPUs (AMD EPYC).", "r²SCAN single point with band energies, 4 runs (4 atoms, 242 k-points): from 6 s (bands at 19 k-points) to 13 s (bands at 150 k-points) on 4 vCPUs (AMD EPYC), summing to 31 s.", "r²SCAN+SOC single point with band energies (4 atoms, 196 k-points, with a search for the band edges over many further k-points): 10 s on 16 vCPUs (AMD EPYC).", "Together these used 5.6 vCPU-minutes."]}}